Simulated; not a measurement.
{"formula": "Mn2FeAlC", "space_group": "P4/mmm", "property": "relaxed structure and formation energy", "method": {"name": "r²SCAN", "program": "dft", "known_error": "On magnetic metals in our tests, it missed measured formation enthalpies by 0.08 eV per atom and volumes by 2% on average. Its competing phases and elements may have used one too. Put on one zero, their energies agreed within 0.13 meV per atom in nine of ten, but about one magnetic run in fifty ended in another state."}, "notes": ["A learned potential took the relaxation's first steps, and DFT finished it. No distortion of lower symmetry was looked for, except any that an order of spins or orbitals brings, so the crystal may be unstable against one.", "The hull is built from a list of measured and predicted phases of these elements, in the same method. Most of those were relaxed by a learned potential and then loosely by DFT, which in a few left the potential's cell as it was.", "In our tests the cohesive energies of 22 transition metals missed by 0.4 eV per atom on average, and a compound carries its elements' errors in proportion.", "The states at the Fermi level are averaged over about 0.1 eV.", "Our list of phases has no other structure of this formula, so none was compared.", "r²SCAN puts the magnetic metals Cr, Fe and Co too low in energy beside many of their compounds, so one that has been made can seem unstable, most of all where that element is among its competing phases. In our tests, the formation energies of CoSb, Co₂P, Zr₂Co, HfCo₂, FeGe, FeSi and Cr₃Si lay about 0.1 to 0.2 eV per atom above measured ones, but those of Pt's alloys with Cr or Fe (CrPt₃, FePt, FePt₃ and Fe₃Pt) lay about as far below.", "r²SCAN can give a metal moments that are too large, or that the real one lacks, and can choose the wrong order."], "caution": "Some of these results are doubtful; see the notes after them.", "structure": {"cell": {"a": 3.975, "c": 3.778}, "sites": [["Mn", "2e", 0, 0.5, 0.5], ["Fe", "1a", 0, 0, 0], ["Al", "1c", 0.5, 0.5, 0], ["C", "1b", 0, 0, 0.5]], "relaxed_in": "r²SCAN", "before_relaxation": {"source": "a calculated one from the Open Quantum Materials Database", "space_group": "P4/mmm", "cell": {"a": 3.788, "c": 3.772}, "sites": [["Mn", "2e", 0, 0.5, 0.5], ["Fe", "1a", 0, 0, 0], ["Al", "1c", 0.5, 0.5, 0], ["C", "1b", 0, 0, 0.5]]}}, "values": {"formation_energy_eV_per_atom": -0.136, "energy_above_hull_meV_per_atom": 38, "cohesive_energy_eV_per_atom": 4.6, "band_gap_eV": 0.0, "states_at_fermi_level_per_eV_per_atom": 0.32, "unenhanced_sommerfeld_coefficient_mJ_per_K2_per_mol_of_atoms": 0.76, "density_g_per_cm3": 5.69, "volume_Å3_per_atom": 11.94, "magnetic_order": "antiferromagnetic", "kind_of_order_is_decided_in_this_method": true, "net_moment_μB_per_formula_unit": 0.0, "dimensions_of_bonding": 3, "is_polar": false, "nearest_neighbours_Å": {"Fe–C": 1.89, "Mn–C": 1.99, "Mn–Al": 2.74}, "neighbours": {"Mn": "2 C at 1.99 Å (180° apart), 4 Fe at 2.74 Å, 4 Al at 2.74 Å and 4 Mn at 2.81 Å", "Fe": "2 C at 1.89 Å (180° apart), 8 Mn at 2.74 Å and 4 Al at 2.81 Å", "Al": "8 Mn at 2.74 Å and 4 Fe at 2.81 Å [cuboctahedron]", "C": "2 Fe at 1.89 Å and 4 Mn at 1.99 Å [CFe₂Mn₄ octahedron]"}, "shortest_distances_of_other_pairs_Å": {"Fe–Fe": 3.78, "Al–Al": 3.78}, "lowest_mixture_of_other_formulas": [{"formula": "Mn2AlC", "space_group": "P6_3/mmc", "share_of_atoms": 0.533, "formation_energy_eV_per_atom": -0.203, "structure_is_by_analogy": true}, {"formula": "Fe3Al", "space_group": "R-3m", "share_of_atoms": 0.267, "formation_energy_eV_per_atom": -0.188, "structure_is_from": "our own calculations"}, {"formula": "Mn2C", "space_group": "Pnnm", "share_of_atoms": 0.2, "formation_energy_eV_per_atom": -0.077, "structure_is_by_analogy": true}], "energy_above_that_mixture_meV_per_atom": 38}, "notes_on_the_results": {"notes": ["The formation energy is relative to antiferromagnetic δ-Mn (lower in r²SCAN than its usual form), ferromagnetic bcc Fe, fcc Al and graphite.", "In its magnetic order, a distortion strains the crystal by up to 1.0% and shifts atoms by up to 0.07 Å, which is averaged out in the structure that is given."]}, "run_times": {"relaxation_and_ground_state": ["The learned potential PET-OMat, first guess at the structure, which DFT may not use (5 atoms): 7 s on 4 vCPUs (Intel Xeon).", "r²SCAN single point, 20 runs: from 6 s (5 atoms, 686 k-points, light settings) to 18 s (5 atoms, 1,458 k-points, spin-polarised) on 4 vCPUs (AMD EPYC), summing to 3.7 min.", "r²SCAN single point, 6 runs (spin-polarised): from 5 s (10 atoms, 7×7×7 k-mesh, light settings) to 37 s (20 atoms, 405 k-points) on 16 vCPUs (AMD EPYC), summing to 99 s.", "r²SCAN relaxation, 2 runs (5 atoms, spin-polarised): 18 s (600 k-points, 7 steps) and 20 s (686 k-points, 10 steps) on 4 vCPUs (AMD EPYC).", "r²SCAN relaxation, 4 runs (spin-polarised): from 14 s (10 atoms, 7×7×7 k-mesh, 5 steps) to 37 s (20 atoms, 192 k-points, 6 steps) on 16 vCPUs (AMD EPYC), summing to 87 s.", "r²SCAN single point with band energies (20 atoms, 405 k-points, bands at 242 k-points, spin-polarised): 53 s on 16 vCPUs (AMD EPYC).", "Together these used 81 vCPU-minutes."]}}